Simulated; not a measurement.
{"formula": "BaFe3Sn6", "space_group": "Cmcm", "property": "relaxed structure and formation energy", "method": {"name": "r²SCAN", "program": "dft", "known_error": "On magnetic metals in our tests, it missed measured formation enthalpies by 0.08 eV per atom and volumes by 2% on average. Its competing phases and elements may have used any of our builds. Put on one zero, their energies agreed within 0.13 meV per atom in nine of ten, but about one magnetic run in fifty ended in another state."}, "notes": ["A learned potential took the relaxation's first steps, and DFT finished it. No distortion of lower symmetry was looked for, except any that an order of spins or orbitals brings, so the crystal may be unstable against one.", "The values with spin–orbit coupling rest on a further run, with no atom moved and the spins started along c. All the others leave it out.", "The hull is built from a list of measured and predicted phases of these elements, in the same method. Most of those were relaxed by a learned potential and then loosely by DFT, which in a few left the potential's cell as it was.", "In our tests the cohesive energies of 22 transition metals missed by 0.4 eV per atom on average, and a compound carries its elements' errors in proportion.", "The states at the Fermi level are averaged over about 0.1 eV.", "A label such as Fe1 counts that element's sites, in the structure's order.", "The formation energy is relative to bcc Ba, ferromagnetic bcc Fe and grey Sn.", "Our list of phases has no other structure of this formula, so none was compared.", "r²SCAN puts the magnetic metals Cr, Fe and Co too low in energy beside many of their compounds, so one that has been made can seem unstable, most of all where that element is among its competing phases. In our tests, the formation energies of CoSb, Co₂P, Zr₂Co, HfCo₂, FeGe, FeSi and Cr₃Si lay about 0.1 to 0.2 eV per atom above measured ones, but those of Pt's alloys with Cr or Fe (CrPt₃, FePt, FePt₃ and Fe₃Pt) lay about as far below. r²SCAN puts grey tin, the reference for Sn, about 0.1 eV per atom too far below white tin, the metal (against the real difference in Mehl et al., arXiv:2010.07168). So a metal's formation energy can be about 0.1 eV too high for each Sn atom, as our fit to measured intermetallics also finds, with a wide scatter. That changes its energy above the hull only where elemental Sn is a competing phase.", "r²SCAN can give a metal moments that are too large, or that the real one lacks, and can choose the wrong order."], "values": {"formation_energy_eV_per_atom": -0.064, "energy_above_hull_meV_per_atom": 145, "cohesive_energy_eV_per_atom": 3.62, "band_gap_eV": 0.0, "states_at_fermi_level_per_eV_per_atom": 0.43, "unenhanced_sommerfeld_coefficient_mJ_per_K2_per_mol_of_atoms": 1.0, "density_g_per_cm3": 7.2, "volume_Å3_per_atom": 23.47, "magnetic_order": "antiferromagnetic", "kind_of_order_is_decided_in_this_method": true, "net_moment_μB_per_formula_unit": 0.0, "formation_energy_with_spin_orbit_eV_per_atom": -0.063, "band_gap_with_spin_orbit_eV": 0.0, "states_at_fermi_level_with_spin_orbit_per_eV_per_atom": 0.43, "dimensions_of_bonding": 3, "is_polar": false, "nearest_neighbours_Å": {"Fe–Sn": 2.56, "Fe–Fe": 2.57, "Ba–Sn": 3.5}, "neighbours": {"Ba": "13 Sn (8 at 3.50 to 3.57 and 5 at 4.06 to 4.36 Å) and 4 Fe (2 at 4.15 and 2 at 4.32 Å)", "Fe1": "7 Sn (1 at 2.56, 2 at 2.71 and 4 at 2.72 Å)", "Fe2": "3 Fe (1 at 2.57 and 2 at 3.06 Å) and 7 Sn at 2.64 to 2.83 Å", "Sn1": "6 Fe (2 at 2.68 and 4 at 2.76 Å) and 6 Sn (2 at 3.14 and 4 at 3.31 Å)", "Sn2": "3 Fe (1 at 2.56 and 2 at 2.64 Å), 8 Sn (4 at 3.38 and 4 at 3.64 Å) and 2 Ba at 4.06 Å [2 more Sn at 3.98 Å]", "Sn3": "3 Fe (1 at 2.71 and 2 at 2.72 Å), 6 Sn at 3.08 to 3.64 Å and 3 Ba (2 at 3.50 and 1 at 4.36 Å)", "Sn4": "3 Fe (2 at 2.71 and 1 at 2.83 Å), 6 Sn at 3.14 to 3.38 Å and 2 Ba at 3.57 Å"}, "lowest_mixture_of_other_formulas": [{"formula": "Sn", "share_of_atoms": 0.4}, {"formula": "BaSn2", "space_group": "P-3m1", "share_of_atoms": 0.3, "formation_energy_eV_per_atom": -0.696, "structure_is_from": "the Materials Project"}, {"formula": "Fe", "share_of_atoms": 0.3}], "energy_above_that_mixture_meV_per_atom": 145}, "structure": {"cell": {"a": 7.79, "b": 26.926, "c": 4.476}, "sites": [["Ba", "4c", 0, 0.0921, 0.25], ["Fe", "4c", 0, 0.5392, 0.25], ["Fe", "8g", 0.1652, 0.7199, 0.25], ["Sn", "4c", 0, 0.2434, 0.25], ["Sn", "4c", 0, 0.6341, 0.25], ["Sn", "8g", 0.1974, 0.4561, 0.25], ["Sn", "8g", 0.2094, 0.8241, 0.25]], "relaxed_in": "r²SCAN", "before_relaxation": {"source": "a guess, made by putting other elements into another crystal's structure, and relaxing or resizing it with learned potentials", "space_group": "Cmcm", "cell": {"a": 7.924, "b": 26.813, "c": 4.44}, "sites": [["Ba", "4c", 0, 0.0895, 0.25], ["Fe", "4c", 0, 0.5373, 0.25], ["Fe", "8g", 0.1705, 0.723, 0.25], ["Sn", "4c", 0, 0.2432, 0.25], ["Sn", "4c", 0, 0.6356, 0.25], ["Sn", "8g", 0.1947, 0.4531, 0.25], ["Sn", "8g", 0.2073, 0.8276, 0.25]]}}, "notes_on_the_results": {"notes": ["The relaxed crystal is itself among the listed phases, one built by analogy with a form of BaRu₃Sn₆."]}, "run_times": {"relaxation_and_ground_state": ["The learned potential PET-OMat, first guess at the structure, which DFT may not use (20 atoms): 9 s on 4 vCPUs (AMD EPYC).", "r²SCAN single point, 2 runs (20 atoms): 37 s (96 k-points, light settings) and 51 s (24 k-points, spin-polarised) on 4 vCPUs (Intel Xeon).", "r²SCAN single point, 31 runs (spin-polarised): from 19 s (20 atoms, 96 k-points, light settings) to 98 s (20 atoms, 192 k-points) on 16 vCPUs (Intel Xeon), summing to 24 min.", "r²SCAN relaxation, 2 runs (20 atoms, 96 k-points, spin-polarised): 84 s (8 steps) and 2.8 min (6 steps) on 16 vCPUs (Intel Xeon).", "r²SCAN single point with band energies (20 atoms, 192 k-points, bands at 112 k-points, spin-polarised): 3.3 min on 16 vCPUs (Intel Xeon).", "r²SCAN single point with density of states (20 atoms, 56 k-points, 448-point k-mesh for the density of states, spin-polarised): 84 s on 16 vCPUs (Intel Xeon).", "r²SCAN+SOC single point with density of states (20 atoms, 56 k-points, 448-point k-mesh for the density of states): 3.7 min on 16 vCPUs (Intel Xeon).", "Together these used 10 vCPU-hours."]}}